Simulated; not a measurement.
{"formula": "TiVCoAl", "space_group": "F-43m", "property": "Bader charges", "method": {"name": "r²SCAN, with Bader's analysis of the density", "program": "our DFT code", "known_error": "In our tests on over 100 crystals, our DFT code's and VASP's mean charges of an element differed by 0.01 e in the median, and by about 0.3 e at most, in perchlorates, where our DFT code's match a calculation with all the electrons."}, "notes": ["A Bader charge is not an oxidation state: in a salt it's usually smaller, and in an alloy it also counts how the atoms share the space.", "Our own script averages the atoms' charges, and gives any maximum of the density on a bond between two like atoms of a non-metal or metalloid to those atoms.", "The remaining notes are on the crystal's structure and ground state.", "r²SCAN puts the magnetic metals Cr, Fe and Co too low in energy beside many of their compounds, so one that has been made can seem unstable, most of all where that element is among its competing phases.", "In an intermetallic compound, boride, carbide or silicide of a transition metal, the gap in r²SCAN can be too wide as well as too narrow.", "r²SCAN can choose the wrong magnetic order, or give one to a crystal that really has none."], "structure": {"cell": {"a": 6.008}, "sites": [["Ti", "4a", 0, 0, 0], ["V", "4c", 0.25, 0.25, 0.25], ["Co", "4d", 0.75, 0.75, 0.75], ["Al", "4b", 0.5, 0.5, 0.5]], "relaxed_in": "r²SCAN", "starting_structure": "a calculated one from the Open Quantum Materials Database"}, "values": {"mean_charges_e": {"Ti": 1.15, "V": 0.12, "Co": -2.0, "Al": 0.72}, "mean_basin_volumes_Å3": {"Ti": 10.3, "V": 13.6, "Co": 19.5, "Al": 10.7}}, "ground_state": {"method": "r²SCAN", "program": "our DFT code", "energy_above_hull_meV_per_atom": 31, "magnetic_order": "ferromagnetic"}, "run_times": {"this_property": ["Our DFT code, r²SCAN single point with Bader charges (4 atoms, 9×9×9 k-mesh, spin-polarised): 21 s on 4 vCPUs (Intel Xeon)."]}}